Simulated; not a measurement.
{"formula": "PbVO3", "space_group": "P4mm", "property": "electronic permittivity and Born charges", "method": {"name": "HSE06 perturbation theory, with the ions held, on the structure from r²SCAN+U (U = 1 eV on V), in its magnetic order", "program": "dft", "known_error": "In our tests of HSE06 on 15 magnetic insulators, beside four in which it gave no value or didn't finish, the electronic permittivity was typically 6% from the measured one, and no crystal's mean error was much over 10%, except in two compounds of Eu, whose values were 20 and 51% too high."}, "notes": ["The indices and the reflectance, at normal incidence, hold well below the gap and above the vibrations, and the polarisability is by Clausius and Mossotti's relation. A single permittivity is a mean over directions, and the single index and the reflectance follow from the mean electronic permittivity. The principal indices are listed lowest first, and the birefringence is their spread.", "Tensors have x along a and y in the plane of a and b, and a Born tensor is that of the atom at its site's listed position, with a row for each direction of the field. An element's sites are numbered in the structure's order.", "The structure's stability wasn't tested in HSE06.", "The values leave out spin–orbit coupling.", "The remaining notes are on the crystal's structure and ground state.", "The measured crystal that matches it was made under high pressure, and may be only metastable at normal pressure.", "r²SCAN+U can choose the wrong magnetic order, or give one to a crystal that really has none.", "A U can give moments to a compound with one d electron that really has none, as it does the metal SrVO₃, and VO₂, whose ions really pair."], "caution": "Some of these results are doubtful; see the notes after them.", "structure": {"cell": {"a": 3.79, "c": 4.771}, "sites": [["Pb", "1a", 0, 0, 0], ["V", "1b", 0.5, 0.5, 0.4317], ["O", "1b", 0.5, 0.5, 0.7766], ["O", "2c", 0.5, 0, 0.3068]], "relaxed_in": "r²SCAN+U (U = 1 eV on V)", "starting_structure": "a measured one from the Crystallography Open Database"}, "values": {"electronic_permittivity": 5.15, "refractive_index": 2.27, "principal_refractive_indices": [2.261, 2.261, 2.289], "birefringence": 0.028, "reflectance_below_the_gap": 0.151, "electronic_polarisability_Å3_per_formula_unit": 9.5, "electronic_permittivity_tensor": [[5.11, 0, 0], [0, 5.11, 0], [0, 0, 5.24]], "born_charges_e": [{"site": "Pb", "mean": 3.32, "tensor": [[3.33, 0, 0], [0, 3.33, 0], [0, 0, 3.3]]}, {"site": "V", "mean": 4.22, "tensor": [[4.17, 0, 0], [0, 4.17, 0], [0, 0, 4.32]]}, {"site": "O1", "mean": -2.22, "tensor": [[-1.45, 0, 0], [0, -1.45, 0], [0, 0, -3.77]]}, {"site": "O2", "mean": -2.66, "tensor": [[-2.32, 0, 0], [0, -3.74, 0], [0, 0, -1.93]]}]}, "ground_state": {"method": "r²SCAN+U", "program": "dft", "energy_above_hull_meV_per_atom": 15, "magnetic_order": "antiferromagnetic"}, "notes_on_the_results": {"notes": ["The field's k-mesh was a little too coarse. So HSE06's response is corrected by half of the change that PBEsol+U shows from that mesh to a converged one, since HSE06's electronic permittivity changed by about that share in our tests. Uncorrected, the mean electronic permittivity is 5.09."]}, "run_times": {"this_property": ["HSE06 single point (10 atoms, 32 k-points, spin-polarised): 59 s on 16 vCPUs (AMD EPYC).", "HSE06 DFPT permittivity and Born charges with their ground state (10 atoms, 32 k-points, spin-polarised): 7.9 min on 16 vCPUs (AMD EPYC).", "PBEsol+U single point, 5 runs (10 atoms, spin-polarised): from 4 s (75 k-points) to 22 s (288 k-points) on 4 vCPUs, summing to 49 s.", "PBEsol+U search for the lowest filling of the orbitals, 2 runs (10 atoms, 16 k-points, spin-polarised, light settings): 2 to 6 s each on 4 vCPUs.", "PBEsol+U single point with band energies, 2 runs (10 atoms, 288 k-points, spin-polarised): 6 s (bands at 23 k-points) and 7 s (bands at 61 k-points) on 16 vCPUs (AMD EPYC).", "PBEsol+U DFPT permittivity and Born charges with their ground state (10 atoms, 32 k-points, spin-polarised): 48 s on 4 vCPUs (AMD EPYC).", "PBEsol+U DFPT permittivity and Born charges with their ground state (10 atoms, 5×5×5 k-mesh, 6×6×6 k-mesh for the field's response in a reduced basis, 10×10×10 k-mesh for the sum of the electric susceptibility, spin-polarised): 47 s on 16 vCPUs (AMD EPYC).", "Together these used 2.7 vCPU-hours."]}}